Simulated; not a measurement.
{"formula": "LaTaO4", "space_group": "Cmc2_1", "property": "core-level shift in X-ray photoemission", "of": {"line": "La 3d", "reference": "fcc lanthanum, in space group 225"}, "method": {"name": "r²SCAN without spin–orbit coupling, with a core electron taken out of one atom in a supercell of 72 atoms, and the valence electrons relaxed (ΔSCF). Our own script subtracts the reference crystal's result", "program": "VASP 6.6.1, with our DFT code and pydefect 0.10.1 for a charged supercell's images", "known_error": "We have set no line of La against a measurement, and it may miss by more than other elements' did. In our tests on 16 lines of oxides with a gap, 11 shifts were 0.4 to 1.5 eV above the measured ones, by 1.1 on average, and the others, which were Ti's and those of the narrow-gap Bi₂O₂Se, were up to 0.8 below them."}, "notes": ["The hole leaves the supercell charged. The screening part includes a correction of +0.45 eV for its periodic images, with the electrons' permittivity of 4.6 to 4.9 that our DFT code gives in r²SCAN.", "Counted from the valence band's top, as the known error's measurements of such crystals are too, a shift tells as much of that top as of the atom's charge. Counted from the Fermi level, as most spectra are, the line would lie higher by up to that top's real distance from the conduction band. The top is r²SCAN's, whose error differs between kinds of state, so a small shift between two crystals with unlike tops may be the functional's.", "A real line of La is often split, since a hole can change the filling of the f shell or couple to it, and this gives only one energy for it. The shell needn't screen the hole here as it does in the reference, which can itself shift the line by 1 eV or more. In our tests, a second code's shift was 0.7 eV lower than VASP's for La in LaN, and 1.2 for Ce in CeO₂.", "A positive shift is a higher binding energy than the reference's. The initial-state part is from the level's depth in the ground state, and the screening part is positive where the hole is screened less well than in the reference. Satellites, vibrations and surfaces are left out.", "The level's depth is from the crystal's own cell, and the screening part from two runs of the supercell with the same settings, with the hole and without. There the hole's atom is a species of its own, and the others may have softer PAW files.", "The reference was calculated at its structure as relaxed in r²SCAN.", "The remaining notes are on the crystal's structure and ground state.", "In a wide-gap oxide of Ti, V, Nb, Ta, Mo or W, the gap in r²SCAN is typically 0 to 15% below the measured edge of absorption, by our tests."], "values": {"binding_energy_shift_eV": 0.56, "initial_state_part_eV": -3.28, "screening_part_eV": 3.84, "counted_from": "the valence band's top", "reference_counted_from": "the Fermi level"}, "structure": {"cell": {"a": 3.952, "b": 14.707, "c": 5.649}, "sites": [["La", "4a", 0, 0.1712, 0], ["Ta", "4a", 0, 0.4148, 0.0473], ["O", "4a", 0, 0.0865, 0.5801], ["O", "4a", 0, 0.301, 0.2536], ["O", "4a", 0, 0.3367, 0.7804], ["O", "4a", 0, 0.4692, 0.3901]], "relaxed_in": "r²SCAN", "starting_structure": "a measured one from the Crystallography Open Database"}, "ground_state": {"method": "r²SCAN", "program": "our DFT code", "energy_above_hull_meV_per_atom": 0, "magnetic_order": "none"}, "notes_on_the_results": {"notes": ["Only the shift is given, since we have no measured line of the reference to set a scale."]}, "run_times": {"this_property": ["Our DFT code, r²SCAN DFPT permittivity and Born charges with their ground state (12 atoms, 48 k-points, 48-point k-mesh for the density and further k-points of its own for the field's response): 10 s on 16 vCPUs (AMD EPYC).", "pydefect, image-charge correction: 2 s on 4 vCPUs (AMD EPYC).", "Its runs, timed or not, include those on its reference."]}}